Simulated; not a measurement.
{"formula": "YCuZrS4", "space_group": "Imma", "property": "spin–orbit splittings at the band edges", "method": {"name": "r²SCAN with spin–orbit coupling", "program": "dft", "known_error": "In our tests on 11 semiconductors with no atom heavier than tellurium, r²SCAN's split-off energies were typically 5% under the measured ones (in Carrier and Wei, arXiv:cond-mat/0403409), while its gaps are usually too narrow, and its spin splittings have had only one test against measurement (Sakano et al., arXiv:1205.3005)."}, "notes": ["The bands, and so the gap, were made self-consistent with spin–orbit coupling, with no atom moved.", "The crystal has an inversion, which with time reversal keeps every level twofold, so no band's spins are split.", "The remaining notes are on the crystal's structure and ground state.", "r²SCAN puts Cu's and Ag's filled d levels too high, so such a compound's gap is typically 0.6 to 1.1 eV too narrow, and can close."], "values": {"r²SCAN_gap_without_the_coupling_eV": 0.14, "r²SCAN_gap_with_the_coupling_eV": 0.14, "valence_top_at": "Γ", "conduction_bottom_at": "Γ", "valence_spin_splitting_meV": 0, "valence_spin_splitting_coefficient_α_eV_Å": 0, "conduction_spin_splitting_meV": 0, "conduction_spin_splitting_coefficient_α_eV_Å": 0}, "structure": {"cell": {"a": 7.468, "b": 7.609, "c": 10.706}, "sites": [["Y", "4a", 0, 0, 0], ["Cu", "4e", 0, 0.25, 0.6218], ["Zr", "4c", 0.25, 0.25, 0.25], ["S", "8h", 0, 0.0113, 0.2548], ["S", "8i", 0.2446, 0.25, 0.4891]], "relaxed_in": "r²SCAN", "starting_structure": "a calculated one from the Alexandria database"}, "ground_state": {"method": "r²SCAN", "program": "dft", "energy_above_hull_meV_per_atom": 8, "magnetic_order": "none"}, "notes_on_the_results": {"notes": ["Without the coupling, the valence edge at Γ has three levels within 169 meV. With it, the second pair of levels there lies 107 meV lower than the first, and the third 169 meV lower. The closest fit to one threefold level has a split-off energy of 15 meV. That doesn't count as a value, since unrelated levels can fit so small an energy by chance.", "Without the coupling, the conduction edge isn't a threefold level that lies clear of the other bands, so it gets no split-off energy."]}, "run_times": {"this_property": ["r²SCAN+SOC single point with band energies (14 atoms, 48 k-points, with a search for the band edges over many further k-points): 16 s on 16 vCPUs (AMD EPYC)."]}}